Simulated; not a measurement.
{"material": "amorphous Al₅₁Sr₄₉ oxide", "family": "amorphous high-κ oxides", "design": {"base": "Al", "second": "Sr", "second_percent": 49, "third": null, "third_percent": 0, "fourth": null, "fourth_percent": 0, "nitrogen": 0}, "nominal_atomic_percent": {"Al": 22.62, "O": 55.65, "Sr": 21.73}, "method": "The learned potential PET-MAD-S 1.6 cooled 6 melts of about 97 atoms (starting temperature 3500 to 4300 K) at 78 to 94 K/ps, with its pressure corrected to DFT's, to 45% of their starting temperature, and then to 300 K in a few ps. r²SCAN+rVV10 then relaxed each glass's atoms and volume at 0 K. Springs kept the hot anions from pairing. So fast a quench leaves more disorder than a real glass has, and the composition may really crystallise or unmix. VASP then calculated the cells in r²SCAN+rVV10 at one k-point, without spin. A cell counts as relaxed if no force is over 0.15 eV/Å. A learned potential proposes how the ions follow a strain or a field, and directions in which it slides are pinned. That can leave one cell's modulus a fifth too high. The moduli are Voigt's averages, an upper bound. Neighbours are counted within 1.32 times the cation's usual distance to its three nearest anions, and their means are over the cations. The mean bond length averages each kind of bond's median. The formation energy is from the elements' crystals and molecules, whose runs had their own cutoff and k-meshes, with no correction. The electrons' responses are plain r²SCAN's. The spectrum is of independent electrons on a finer mesh, with the empty bands raised by HSE06's shift. Tauc's line is fitted where α is 30,000 to 200,000 per cm, and no gap is given where it ends well below the cells' lowest transitions. The index is at 633 nm, from ε∞ in a finite field, with that spectrum's dispersion.", "check_against_measurements": {"summary": "Against measurements on dense films and bulk glasses of oxides and oxynitrides, this method's mean error, and its root-mean-square error in a change, were: density 1% low and 5% (45 cases); Young's modulus 18% low and 21% (29 cases); index 1% high and 3% (34 cases); dielectric constant κ 3% low and 37% (76 cases); Tauc gap 13% low and 23% (31 cases, and 1 with no value). Over amorphous materials of all sorts, they were 1% high and 2% for 50 bond lengths, and 1% high and 13% for 53 coordination numbers. No formation energy or thermal conductivity was compared.", "properties": {"density": {"bar": "met", "least_change_taken_as_resolved": "12%"}, "Young's modulus": {"bar": "missed, with an error in a change of 21% (23% among films), against a bar of 11% and 64% for predicting no change", "least_change_taken_as_resolved": "26%"}, "refractive index": {"bar": "missed, with an error in a change of 4.1% among films, against a bar of 3.5% and 19% for predicting no change", "least_change_taken_as_resolved": "7%"}, "dielectric constant κ": {"bar": "missed, with an error in a change of 37% (45% among films), against a bar of 15% and 90% for predicting no change", "least_change_taken_as_resolved": "57%"}, "Tauc gap": {"bar": "missed, with an error in a change of 23%, against a bar of 9% and 39% for predicting no change", "least_change_taken_as_resolved": "26%"}, "mean bond length": {"bar": "missed, with an error in a change of 2.7% among films, against a bar of 2% and 22% for predicting no change", "least_change_taken_as_resolved": "4%"}, "mean coordination number": {"bar": "missed, with an error in a change of 13% (15% among films), against a bar of 10% and 69% for predicting no change", "least_change_taken_as_resolved": "17%"}}}, "density_g_per_cm3": {"mean": 3.77, "standard_error": 0.016, "cells": 6}, "youngs_modulus_gpa": {"mean": 79.271, "standard_error": 1.466, "cells": 6}, "refractive_index": {"mean": 1.704, "standard_error": 0.005, "cells": 4}, "static_dielectric_constant": {"mean": 10.488, "standard_error": 0.252, "cells": 4}, "tauc_gap_ev": {"mean": 4.893, "standard_error": 0.06, "cells": 4}, "mean_coordination": {"mean": 5.216, "standard_error": 0.036, "cells": 6}, "mean_bond_length_angstrom": {"mean": 2.263, "standard_error": 0.003, "cells": 6}, "formation_energy_ev_per_atom": {"mean": -3.232, "standard_error": 0.008, "cells": 6}, "reuss_lower_bound_on_youngs_modulus_gpa": 72.371, "neighbours": {"Al": {"O": {"number": 4.015, "median_distance_angstrom": 1.762}}, "O": {"Al": {"number": 1.631, "median_distance_angstrom": 1.762}, "Sr": {"number": 2.526, "median_distance_angstrom": 2.587}}, "Sr": {"O": {"number": 6.465, "median_distance_angstrom": 2.587}}}, "spectrum": {"note": "Near and below the gap it includes the defect states that so fast a quench leaves.", "photon_energy_ev": [3.9, 4.4, 4.9, 5.4, 5.9, 6.4, 6.9, 7.4, 7.9], "epsilon_2": [0.0, 0.003, 0.028, 0.108, 0.266, 0.481, 0.74, 1.174, 1.647]}, "notes_on_the_results": {"remarks": ["HSE06's highest filled and lowest empty levels at Γ, which may be a defect's, lie 4.52, 4.73, 4.27, 4.77 eV apart in the cells. It puts the six levels on each side of the gap 1.08 eV further apart, on average, than r²SCAN does.", "Tauc's line is fitted to the cells' mean r²SCAN spectrum of independent electrons, raised by that much, where α is 30,000 to 200,000 cm⁻¹. α first reaches 10,000 cm⁻¹ at 5.25 eV and 100,000 cm⁻¹ at 6.65 eV.", "The cells' own indices are 1.692, 1.699, 1.714, 1.708, and those cells' mean density is 3.771 g/cm³."]}, "run_times": ["melt and quench on the learned potential PET-MAD-S 1.6 (with VASP's single points, to correct its pressure), 6 runs (97 to 99 atoms): 6,889 to 11,015 s each on 4 vCPUs (AMD EPYC).", "r²SCAN+rVV10 relaxation in VASP, 6 runs (97 to 99 atoms): 334 to 1,056 s each on 16 vCPUs (AMD EPYC, Intel Xeon).", "r²SCAN response to a field in VASP, 4 runs (97 to 99 atoms): 760 to 1,653 s each on 16 vCPUs (AMD EPYC, Intel Xeon).", "r²SCAN+rVV10 force constants in VASP, 4 runs (97 to 99 atoms): 484 to 660 s each on 16 vCPUs (AMD EPYC).", "r²SCAN+rVV10 elastic constants in VASP, 6 runs (97 to 99 atoms): 987 to 1,463 s each on 16 vCPUs (AMD EPYC, Intel Xeon).", "HSE06 levels in VASP, 4 runs (97 to 99 atoms): 202 to 339 s each on 16 vCPUs (AMD EPYC, Intel Xeon).", "r²SCAN optical spectrum in VASP, 4 runs (97 to 99 atoms): 599 to 920 s each on 16 vCPUs (AMD EPYC)."]}